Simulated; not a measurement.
{"formula": "ScFeRu", "space_group": "Imma", "property": "magnetocrystalline anisotropy and orbital moments", "method": {"name": "r²SCAN with spin–orbit coupling, in the projected form, by second variation, summed by tetrahedra, without the spins' canting", "program": "dft", "known_error": "On 20 ferromagnetic metals in our tests, given their measured structures and orders, it had the measured easy direction for 16 and the anisotropy constant within a factor of two for 10, but another order can reverse its sign. r²SCAN has no unique form for spins that can tilt. On 60 random magnets with small cells, in the DFT code but with smearing, older PAW data and coarser k-meshes, the spin–orbit part in its multicollinear form, which we trust less, differed from the projected form's by a median of 21%, and had the other sign for 6."}, "notes": ["The anisotropy field is 2K/M, the magnetic hardness is √(K/μ₀M²), and the bound on the energy product is for a coercivity as large as that field.", "The anisotropy is for 0 K, and includes the dipolar energy. We haven't tested the orbital moments against measurements.", "The remaining notes are on the crystal's structure and ground state.", "r²SCAN puts the magnetic metals Cr, Fe and Co too low in energy beside many of their compounds, so one that has been made can seem unstable, most of all where that element is among its competing phases.", "r²SCAN can give a metal moments that are too large, or that the real one lacks, and can choose the wrong order."], "structure": {"cell": {"a": 5.026, "b": 5.199, "c": 7.145}, "sites": [["Sc", "4e", 0, 0.25, 0.6263], ["Fe", "4c", 0.25, 0.25, 0.25], ["Ru", "4a", 0, 0, 0]], "relaxed_in": "r²SCAN", "starting_structure": "a calculated one from the Alexandria database"}, "values": {"anisotropy_constant_MJ_per_m3": 1.22, "anisotropy_energy_meV_per_magnetic_atom": 0.36, "easy_axis": "a", "hard_axis": "b", "direction_is_clear_of_the_k_point_error": true, "anisotropy_field_T": 4.9, "magnetic_hardness_parameter": 1.97, "bound_on_the_energy_product_kJ_per_m3": 79, "spin_magnetisation_T": 0.63, "orbital_moments_μB": {"spins along a": {"Sc": -0.004, "Fe": 0.054, "Ru": 0.011}, "spins along c": {"Sc": -0.005, "Fe": 0.051, "Ru": 0.022}}}, "ground_state": {"method": "r²SCAN", "program": "dft", "energy_above_hull_meV_per_atom": 34, "magnetic_order": "ferromagnetic"}, "notes_on_the_results": {"notes": ["Spin–orbit coupling is added to the collinear state by second variation. In r²SCAN the spin moments within atomic spheres are Sc −0.43, Fe 2.75, Ru 0.63 μB. The magnetic atoms are taken to be those of Fe.", "The easiest direction is a. Spins along c cost 0.357 meV per magnetic atom more, and along b, the hardest, 0.790. The barrier between the first two is K = 1.22 MJ/m³, to within about 0.10 from the k-points and how they are summed.", "In meV per magnetic atom, the energy along c less that along a is made of +0.315 from spin–orbit coupling in second variation with smearing, −0.011 from removing the smearing and +0.053 from the dipolar fields between the atoms (without a sample's shape). Half the change in each element's spin–orbit energy is Sc −0.010, Fe +0.007, Ru +0.316. That splits what two elements cause together equally between them, and would add up to the first part if second order were exact.", "Orbital moments are means over a site's atoms, projected on orthogonalised (Löwdin) atomic orbitals, in second variation, and positive where parallel to the atom's spin.", "The dipolar part is summed over the spin density of the run without spin–orbit coupling. It leaves out each atom's field on itself, taking an atom to be all the points that lie nearest to it. With touching spheres as the atoms, it would be +0.052 meV per magnetic atom, in place of +0.053.", "In its projected form, r²SCAN sees the spin density only along the direction that is being tested, so a tilt of the spins away from that direction has no exchange field. Symmetry lets the spins cant when they lie along some of these directions. The projected form leaves out the energy of that canting, which can exceed the whole anisotropy, and reverse its sign.", "The finest k-mesh has 3,456 points. The directions' energies are summed on it by tetrahedra, which have no smearing but converge more slowly with the k-mesh. The density, the spin and orbital moments and the elements' shares have a Gaussian smearing of 0.1 eV. The PAW data and the cutoff, of 561 eV, are the defaults of the DFT code."]}, "run_times": {"this_property": ["r²SCAN single point (6 atoms, 432 k-points, spin-polarised): 18 s on 4 vCPUs (Intel Xeon).", "NumPy and SciPy, dipolar sum over the spin density: 2 s on 4 vCPUs (Intel Xeon).", "r²SCAN single point with force-theorem magnetic anisotropy, continued from the converged state (6 atoms, 432 k-points, 3,456-point k-mesh for the non-self-consistent bands, spin-polarised): 2.5 min on 4 vCPUs (Intel Xeon).", "Together these used 11 vCPU-minutes."]}}